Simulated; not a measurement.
{"formula": "TiTaN2", "space_group": "P4/mmm", "property": "optical response and colour of a metal", "method": {"name": "r²SCAN", "program": "dft", "known_error": "In our tests on 21 metals, its reflectance near 633 nm missed the measured one by 4 percentage points in the median, but by 19 to 28 in copper, TiN and AuAl₂, and in an earlier test by 38 in VN."}, "notes": ["The spectrum is that of independent particles, without local fields or spin–orbit coupling. The free electrons' damping isn't calculated, but taken as 0.1 eV. The transitions between bands are smeared by 0.1 eV, and their lifetimes, which would smooth peaks and dips, are left out.", "A reflectance is a flat surface's at normal incidence, and the colour is that of its mirror reflection in daylight. They and ε are means over polarisations. The film is free-standing and has that mean ε, and the sunlight is AM1.5G. The sphere is far smaller than the wavelength, and a value for a range is a mean over photon energy.", "The lowest plasmon is taken as the first energy at which ε₁ rises through zero with an ε₂ under 2, or under 5 if that zero is sharp. The strongest peak of energy loss can lie far higher."], "structure": {"cell": {"a": 3.061, "c": 4.31}, "sites": [["Ti", "1a", 0, 0, 0], ["Ta", "1d", 0.5, 0.5, 0.5], ["N", "1b", 0, 0, 0.5], ["N", "1c", 0.5, 0.5, 0]], "relaxed_in": "r²SCAN", "starting_structure": "an ordered model of a disordered alloy, made by putting other elements into a structure from the Materials Project or the Crystallography Open Database and relaxing it with the learned potential PET-OMat"}, "values": {"unscreened_plasma_energy_of_free_electrons_eV": 9.6, "least_unscreened_plasma_energy_over_polarisations_eV": 9.49, "polarisation_of_plasmon_and_onset": "none, as they are those of the mean ε", "lowest_plasmon_eV": 3.65, "interband_onset_eV": null, "width_of_clear_window_above_plasmon_eV": 0.0, "reflectance_percent": {"450 nm": 76, "550 nm": 87, "633 nm": 92, "650 nm": 92}, "permittivity_at_633_nm": {"ε1": -20, "ε2": 4.0}, "interband_ε2": {"0.5 eV": 31, "0.75 eV": 11, "1 eV": 6.3, "1.25 eV": 5.8, "1.5 eV": 5.0, "2 eV": 2.7, "3 eV": 2.3, "5 eV": 4.8}, "plasmonic_quality_−ε1/ε2_at_633_nm": 4.9, "colour_CIELAB": {"L*": 95, "a*": 0, "b*": 8, "C*": 8}, "sunlight_absorbed_by_an_opaque_piece_percent": 12, "daylight_through_a_10_nm_film_percent": 46, "width_of_hyperbolic_range_eV": 0.0, "absorption_of_a_small_sphere_in_water_um2_per_um3": {"400 to 700 nm": 34, "700 to 1350 nm": 0.84}, "mean_interband_ε2_from_800_to_2500_nm": 9.7}, "ground_state": {"method": "r²SCAN", "program": "dft", "energy_above_hull_meV_per_atom": 154, "magnetic_order": "none"}, "notes_on_the_results": {"notes": ["The free electrons' plasma energy is 9.60 eV (9.7 across c and 9.5 along c). With the transitions between bands, the lowest plasmon lies at 3.65 eV, where the mean ε₁ rises through zero and ε₂, with the free electrons' part, is 2.3. With such a loss a zero counts only if its width is under a fifth of its energy, and this one's width is 0.65 eV. By axis, the lowest plasmons are: 3.62 eV across c and 3.72 eV along c.", "The mean ε₂ of the transitions between bands is already over 1 at 0.3 eV, the lowest energy that is looked at, so no onset is given. It is over 1 at the plasmon, so no clear window, in which it would stay under 1, opens there.", "At 633 nm, depending on the polarisation, it reflects 93% across c and 90% along c, a contrast of 2 points by the unrounded values.", "Between 0.5 and 5 eV, a small sphere of it in water absorbs with its most prominent peak at 3.13 eV, where its cross-section for each volume is 130 μm² per μm³ and ε is −3.3 + 2.3i for the polarisation that absorbs most. The sphere's plasmon needs ε₁ near −3.5 and a small ε₂.", "From 7.76 eV to 8 eV, the highest that is looked at, ε₁ is negative for one polarisation and positive for another, and that is the widest of several such stretches. But to count as hyperbolic it has to be larger in size than ε₂ in both, and no such range is 0.05 eV wide. Within that stretch it comes nearest at 7.88 eV, where ε is −0.18 + 7.9i across c and 0.99 + 8.6i along c."]}, "run_times": {"this_property": ["r²SCAN single point with independent-particle optics (4 atoms, 1,372 k-points, 25 empty bands): 3.4 min on 4 vCPUs (AMD EPYC)."]}}